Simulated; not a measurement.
{"formula": "Sr6NbO8", "space_group": "Fm-3m", "property": "surface energy and band edges", "of": {"face": "(1 1 0)", "termination": "half a plane of Sr, with 2 O at 0.30 Å beneath it as cut"}, "method": {"name": "r²SCAN on a slab, with HSE06 for the band edges that are marked so", "program": "dft", "known_error": "Magnets with a gap are untested, and on ten faces of other crystals ionisation energies were on average 0.8 eV too low in r²SCAN and 0.4 eV off in HSE06, and up to 1.7 and 1.1 too low."}, "notes": ["The slab was started in the crystal's magnetic order, and no other was tried at the face.", "The moments are sizes, for each element's outermost atoms, however deep those lie. Each is within a sphere whose radius is about 0.4 of its atom's shortest bond, so a change in that bond at the face changes the value by that alone.", "The cut leaves half of one plane on each side, and a face that ends in a whole plane can have very different values.", "The cut breaks 22.1 Sr–O (2.51 to 2.58 Å) bonds per nm², for the two new faces together.", "The slab's atoms weren't shaken in DFT, so any distortion that orders the orbitals at the face may have been missed. In our tests with a U on six faces whose ions have a choice of orbitals, shaking lowered two surface energies, by 12 and 23%.", "The slab is bare and stoichiometric. A learned potential (PET-OMat) chose its cut and starting positions, from which r²SCAN relaxed it, with its middle held. A reconstruction may have been missed.", "The remaining notes are on the crystal's structure and ground state.", "r²SCAN can choose the wrong magnetic order, or give one to a crystal that really has none."], "caution": "Some of these results are doubtful; see the notes after them.", "structure": {"cell": {"a": 10.1}, "sites": [["Sr", "24d", 0, 0.25, 0.25], ["Nb", "4a", 0, 0, 0], ["O", "8c", 0.25, 0.25, 0.25], ["O", "24e", 0.2092, 0, 0]], "relaxed_in": "r²SCAN", "starting_structure": "a calculated one from the Alexandria database", "slab": {"atoms": 90, "thickness_A": 21.4, "surface_cell": {"a": 7.13, "b": 10.13, "gamma": 90.0}}}, "values": {"surface_energy_J_per_m2": 0.61, "ionisation_energy_eV": 2.32, "electron_affinity_eV": 2.05, "ionisation_energy_hse06_eV": 3.13, "electron_affinity_hse06_eV": 1.8, "gap_at_face_eV": 0.28, "tensile_surface_stress_averaged_over_directions_N_per_m": 0.3, "outer_atoms_move_out_from_slab_middle_A": {"Sr": -0.14}, "moment_within_spheres_of_topmost_atoms_μB": {"Nb": 0.0}, "their_moment_within_spheres_in_the_crystal_μB": {"Nb": 0.42}}, "ground_state": {"method": "r²SCAN", "program": "dft", "energy_above_hull_meV_per_atom": 65, "magnetic_order": "antiferromagnetic"}, "notes_on_the_results": {"notes": ["Those differ slightly, which adds to the error of any difference between the runs, and can by itself fail a check.", "The remaining notes are on the crystal's structure and ground state.", "A distortion to a lower symmetry strains the crystal by up to 0.6% and shifts atoms by up to 0.07 Å, which is averaged out in the structure that is given.", "Without a U, the gap in r²SCAN of a compound with moments on an open d shell can be several times too narrow."]}, "run_times": {"this_property": ["The learned potential PET-OMat, first guess at the structure, which DFT may not use (30 atoms): 9 s on 4 vCPUs (AMD EPYC).", "The learned potential PET-OMat, screening and relaxations of candidate slabs, 4 runs: from 68 s (at most 96 atoms, 1 face) to 3.6 min (at most 200 atoms, 2 faces) on 16 vCPUs (AMD EPYC), summing to 8.7 min.", "r²SCAN single point, 2 runs (spin-polarised, cell with vacuum): 17 min (90 atoms, 16 k-points) and 32 min (60 atoms, 64 k-points) on 16 vCPUs (AMD EPYC).", "r²SCAN single point, 2 runs (90 atoms, 64 k-points, spin-polarised, cell with vacuum): 24 to 26 min each on 32 vCPUs (AMD EPYC).", "r²SCAN single point, 13 runs: from 14 s (30 atoms, 72 k-points) to 5.5 min (90 atoms, 12 k-points, spin-polarised, cell with vacuum) on 16 vCPUs (AMD EPYC), summing to 24 min.", "r²SCAN relaxation in a fixed cell, with its SCF unconverged (60 atoms, 16 k-points, spin-polarised, cell with vacuum): 13 min on 16 vCPUs (AMD EPYC).", "r²SCAN relaxation in a fixed cell (60 atoms, 16 k-points, spin-polarised, cell with vacuum, 6 steps): 40 min on 32 vCPUs (AMD EPYC).", "r²SCAN relaxation in a fixed cell, 2 runs (36 k-points, spin-polarised, cell with vacuum, 6 steps): 70 min (60 atoms) and 2.1 h (90 atoms) on 16 vCPUs (AMD EPYC).", "r²SCAN relaxation in a fixed cell, 6 runs (spin-polarised, cell with vacuum): from 1.9 min (60 atoms, 8 k-points, 6 steps) to 8.5 min (90 atoms, 12 k-points, 7 steps) on 16 vCPUs (AMD EPYC), summing to 26 min.", "r²SCAN single point with band energies, 3 runs (spin-polarised): from 9 s (30 atoms, 32 k-points, bands at 1 k-point) to 8.8 min (90 atoms, 12 k-points, bands at 17 k-points, cell with vacuum) on 16 vCPUs (AMD EPYC), summing to 17 min.", "r²SCAN single point with band energies (30 atoms, 16 k-points, bands at 1 k-point, spin-polarised): 18 s on 4 vCPUs (AMD EPYC).", "HSE06 single point with band energies (30 atoms, 16 k-points, bands at 2 k-points, spin-polarised): 48 s on 16 vCPUs (AMD EPYC).", "HSE06 single point, 2 runs (60 atoms, 6 k-points, spin-polarised, cell with vacuum): 5.7 to 6.8 min each on 16 vCPUs (AMD EPYC).", "Together these used 140 vCPU-hours.", "These runs were for 3 cuts of its faces together."]}}